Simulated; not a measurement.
{"formula": "La14YMg", "space_group": "Amm2", "property": "relaxed structure and formation energy", "method": {"name": "r²SCAN", "program": "dft", "known_error": "On alloys and other crystals with few anions or none in our tests, it missed measured formation enthalpies by 0.05 eV per atom and volumes by 1.5% on average. Its competing phases and elements may have used any of our builds. Put on one zero, their energies agreed within 0.13 meV per atom in nine of ten, but about one magnetic run in fifty ended in another state."}, "notes": ["The hull is built from a list of measured and predicted phases of these elements, in the same method. Most of those were relaxed by a learned potential and then loosely by DFT, which in a few left the potential's cell as it was.", "In our tests the cohesive energies of 22 transition metals missed by 0.4 eV per atom on average, and a compound carries its elements' errors in proportion.", "The states at the Fermi level are averaged over about 0.1 eV.", "A label such as La1 counts that element's sites, in the structure's order.", "The formation energy is relative to double hcp La, hcp Y (ferromagnetic in r²SCAN, unlike the real metal; the moments lower that metal by about 40 meV per Y atom) and hcp Mg.", "Our list of phases has no other structure of this formula, so none was compared."], "caution": "Some of these results are doubtful; see the notes after them.", "values": {"formation_energy_eV_per_atom": 0.009, "energy_above_hull_meV_per_atom": 29, "cohesive_energy_eV_per_atom": 3.8, "band_gap_eV": 0.0, "states_at_fermi_level_per_eV_per_atom": 1.22, "unenhanced_sommerfeld_coefficient_mJ_per_K2_per_mol_of_atoms": 2.88, "density_g_per_cm3": 5.9, "volume_Å3_per_atom": 36.22, "magnetic_order": "ferromagnetic", "kind_of_order_is_decided_in_this_method": true, "net_moment_μB_per_formula_unit": 0.43, "dimensions_of_bonding": 3, "is_polar": true, "nearest_neighbours_Å": {"La–La": 3.35, "La–Mg": 3.47, "La–Y": 3.56}, "neighbours": {"La1": "10 La at 3.35 to 3.90 Å", "La2": "12 La at 3.38 to 3.90 Å [distorted cuboctahedron]", "La3": "9 La at 3.46 to 3.82 Å and 1 Y at 3.79 Å", "La4": "10 La at 3.49 to 3.97 Å, 1 Y at 3.70 Å and 1 Mg at 3.76 Å", "La5": "11 La at 3.35 to 3.97 Å", "La6": "2 Y at 3.56 and 3.66 Å, 2 Mg at 3.58 and 3.65 Å and 7 La at 3.68 to 3.79 Å", "La7": "9 La at 3.46 to 3.90 Å, 1 Mg at 3.47 Å and 1 Y at 3.81 Å", "Y": "12 La at 3.56 to 3.81 Å [distorted cuboctahedron]", "Mg": "10 La at 3.47 to 3.76 Å"}, "energy_above_that_mixture_meV_per_atom": 29}, "structure": {"cell": {"a": 11.638, "b": 8.779, "c": 11.343}, "sites": [["La", "2a", 0, 0, 0], ["La", "2a", 0, 0, 0.4065], ["La", "4c", 0.2363, 0, 0.6228], ["La", "4c", 0.2685, 0, 0.2032], ["La", "4d", 0, 0.2211, 0.7017], ["La", "4e", 0.5, 0.2112, 0.6948], ["La", "8f", 0.2552, 0.2127, 0.9154], ["Y", "2b", 0.5, 0, 0.4272], ["Mg", "2b", 0.5, 0, 0.9721]], "relaxed_in": "r²SCAN", "before_relaxation": {"source": "a calculated one from the Alexandria database", "space_group": "Amm2", "cell": {"a": 11.446, "b": 8.937, "c": 11.204}, "sites": [["La", "2a", 0, 0, 0], ["La", "2a", 0, 0, 0.41], ["La", "4c", 0.243, 0, 0.6298], ["La", "4c", 0.2601, 0, 0.2051], ["La", "4d", 0, 0.2161, 0.7034], ["La", "4e", 0.5, 0.2177, 0.6951], ["La", "8f", 0.2538, 0.2152, 0.922], ["Y", "2b", 0.5, 0, 0.4274], ["Mg", "2b", 0.5, 0, 0.969]]}}, "notes_on_the_results": {"notes": ["DFT reaches this structure both by itself and after a learned potential has taken the relaxation's first steps. No distortion of lower symmetry was looked for, except any that an order of spins or orbitals brings, so the crystal may be unstable against one.", "DFT often gives a metal weak moments that the real one lacks, so this one's may not be real."]}, "run_times": {"relaxation_and_ground_state": ["The learned potential PET-MAD, first guess at the structure, which DFT may not use (16 atoms): 18 s on 4 vCPUs (AMD EPYC).", "r²SCAN single point, 3 runs (16 atoms): from 78 s (63 k-points, light settings) to 5.6 min (18 k-points, spin-polarised) on 4 vCPUs (Intel Xeon), summing to 12 min.", "r²SCAN single point, 16 runs (spin-polarised, light settings): from 41 s (16 atoms, 63 k-points) to 3.7 min (32 atoms, 30 k-points) on 16 vCPUs, summing to 28 min.", "r²SCAN relaxation, 5 runs (16 atoms): from 43 s (144 k-points, 6 steps) to 11 min (96 k-points, spin-polarised, 6 steps) on 16 vCPUs, summing to 24 min.", "r²SCAN single point with band energies (16 atoms, 144 k-points, bands at 94 k-points, spin-polarised): 3.4 min on 16 vCPUs (AMD EPYC).", "Together these used 16 vCPU-hours."]}}